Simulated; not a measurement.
{"formula": "BaSrPdSi", "space_group": "R3m", "property": "Bader charges", "method": {"name": "r²SCAN+rVV10, with Bader's analysis of the density", "program": "our DFT code", "known_error": "In our tests on over 100 crystals, our DFT code's and VASP's mean charges of an element differed by 0.01 e in the median, and by about 0.3 e at most, in perchlorates, where our DFT code's match a calculation with all the electrons."}, "notes": ["A Bader charge is not an oxidation state: in a salt it's usually smaller, and in an alloy it also counts how the atoms share the space.", "Our own script averages the atoms' charges, and gives any maximum of the density on a bond between two like atoms of a non-metal or metalloid to those atoms.", "Electrons between the atoms, as in an electride, count as an atom's unless the density has a maximum there."], "values": {"mean_charges_e": {"Ba": 0.94, "Sr": 0.92, "Pd": -1.13, "Si": -0.73}, "mean_basin_volumes_Å3": {"Ba": 42.1, "Sr": 41.1, "Pd": 27.7, "Si": 28.5}}, "structure": {"cell": {"a": 4.346, "c": 25.547}, "sites": [["Ba", "3a", 0, 0, 0], ["Sr", "3a", 0, 0, 0.1636], ["Pd", "3a", 0, 0, 0.4189], ["Si", "3a", 0, 0, 0.752]], "relaxed_in": "r²SCAN+rVV10", "starting_structure": "a calculated one from the Alexandria database"}, "ground_state": {"method": "r²SCAN+rVV10", "program": "our DFT code", "energy_above_hull_meV_per_atom": 56, "magnetic_order": "none"}, "run_times": {"this_property": ["Our DFT code, r²SCAN+rVV10 single point with Bader charges (4 atoms, 1,728 k-points): 28 s on 4 vCPUs (AMD EPYC)."]}}